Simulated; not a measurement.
{"formula": "LuTaO4", "space_group": "P2/c", "property": "point defect", "of": {"defect": "O vacancy", "site": ["O", "4g", 0.2669, 0.4328, -0.001]}, "method": {"name": "r²SCAN supercell at one k-point, searched from several starting structures in PBEsol, corrected for its size, and set against HSE06's band edges", "program": "VASP 6.6.1, with our DFT code for the band edges and the permittivity, and pydefect 0.10.1 for the correction", "known_error": "Seven anion vacancies' levels were 0.6 eV from measured ones on average; formation energies were 0.5 eV off for Schottky and Frenkel pairs, nearly all in halides, and a like calculation of neutral oxygen vacancies was 0.8 eV off."}, "notes": ["Charges from +2 to −2 were calculated, in a supercell of 96 atoms whose images lie 10.9 Å apart. There, at one mean-value k-point, away from Γ, VASP relaxed eleven defect structures with PBEsol, and then, with r²SCAN, the best at each charge that the defect held. A relaxation stops, often at its first step in the second functional, once it is predicted to gain under 4 meV more in the first or 8 meV in the second, and that gain is counted. One that runs out of steps may have up to 50 meV left. The size correction (after Kumagai and Oba) uses a static permittivity of 14 to 26 by axis. Of two sites it is on the one that is lowest at a charge of +2, by 0.35 eV in PBEsol. Its other charges were started only there, and on another site its levels may differ.", "The remaining notes are on the crystal's structure and ground state.", "In a wide-gap oxide of Ti, V, Nb, Ta, Mo or W, the gap in r²SCAN is typically 0 to 15% below the measured edge of absorption, by our tests.", "With spin–orbit coupling a gap in r²SCAN is usually too narrow, so it needn't be nearer the real one than the gap without."], "values": {"host_band_gap_eV": 5.75, "stable_charges": [2, 0, -1, -2], "further_charges_may_be_stable": true, "transition_levels": [{"charges": "+2/0", "above_valence_band_eV": 3.79, "below_conduction_band_eV": 1.96}, {"charges": "0/-1", "above_valence_band_eV": 4.93, "below_conduction_band_eV": 0.83}, {"charges": "-1/-2", "above_valence_band_eV": 5.25, "below_conduction_band_eV": 0.5}], "formation_energy_with_fermi_level_at_valence_band_top_eV": {"+2": -5.92, "+1": -2.08, "0": 1.67, "-1": 6.59, "-2": 11.84}, "formation_energy_with_fermi_level_in_mid_gap_eV": -0.17, "growth_for_these_energies": {"favours_the_defect": "most", "chemical_potentials_from_elements_at_0_K_eV": {"O": -4.6}, "in_equilibrium_with": ["elemental Ta", "solid Lu₂O₃ from the Materials Project"]}, "opposite_growth": {"chemical_potentials_from_elements_at_0_K_eV": {"O": -1.1}, "in_equilibrium_with": ["O₂ gas at 1000 K and 1 bar"], "adds_to_formation_energy_eV": 3.5}, "unpaired_electrons": {"+2": 0, "0": 0, "-1": 1, "-2": 0}, "capture_of_a_carrier": {"charge_before": 0, "captures": "hole", "zero_phonon_line_eV": 3.75, "relaxation_energy_eV": 0.98, "mean_phonon_energy_meV": 52, "huang_rhys_factor": 18.9, "classical_barrier_to_nonradiative_capture_eV": 1.95, "emission_peak_if_radiative_eV": 2.77, "emission_width_at_300_K_eV": 0.61}}, "structure": {"cell": {"a": 5.054, "b": 5.426, "c": 5.232, "beta": 96.04}, "sites": [["Lu", "2e", 0, 0.231, 0.25], ["Ta", "2f", 0.5, 0.6968, 0.25], ["O", "4g", 0.2476, 0.0832, 0.595], ["O", "4g", 0.2669, 0.4328, -0.001]], "relaxed_in": "r²SCAN", "starting_structure": "a calculated one from the Materials Project"}, "ground_state": {"method": "r²SCAN", "program": "our DFT code", "energy_above_hull_meV_per_atom": 0, "magnetic_order": "none"}, "notes_on_the_results": {"notes": ["Aligned by the mean electrostatic potential, HSE06's valence-band top lies 0.74 eV below r²SCAN's, and its conduction-band bottom 0.40 eV above r²SCAN's, whose gap is 4.61 eV with the supercell's settings. These values leave out spin–orbit coupling, which narrows the ground state's gap by 0.10 eV. Unless it is said below, a deep level stays put while those edges move, so its depth changes by that edge's shift.", "The level (+2/0) takes more than one electron at once, but there the charge +1 lies 0.04 eV higher, so near that a negative U isn't shown.", "At a charge of +2, its 2 nearest Ta (at first 1.98 to 2.20 Å away) move by 0.1 to 0.5 Å outwards, and its nearest Lu (at first 2.26 Å away) moves about 0.15 Å outwards. At a charge of 0, its 2 nearest Ta (at first 1.98 to 2.20 Å away) move about 0.05 Å inwards, and its nearest Lu (at first 2.26 Å away) moves by under 0.05 Å on average. At a charge of −1, with one unpaired electron and 66% of the atoms' spin on two Ta, its 2 nearest Ta (at first 1.98 to 2.20 Å away) move about 0.15 Å inwards, and its nearest Lu (at first 2.26 Å away) moves by under 0.05 Å on average. At a charge of −2, its 2 nearest Ta (at first 1.98 to 2.20 Å away) move about 0.2 Å inwards, and its nearest Lu (at first 2.26 Å away) moves about 0.05 Å inwards.", "At a charge of 0 the defect can capture a hole from the valence-band top, which frees 3.75 eV. The atoms then move, by 3.6 amu^½ Å in mass-weighted distance, and give 0.98 eV to phonons, so the emission peaks at 2.77 eV. Of that relaxation, 0.30 eV is the correction for the cell's size, mostly for the ions' polarisation beyond it. The motion and its forces are only those within the cell. By the forces that set off that motion, the phonons' mean energy is 52 meV, and so the Huang–Rhys factor is 19. That makes the band 0.53 eV wide at half its height in the cold, and 0.61 eV at 300 K. The two states' parabolas cross 2.0 eV up, which is the classical barrier to capture without light. Any error in HSE06's gap passes into these energies. This capture is at the level (+1/0), 3.75 eV above the valence-band top and 2.00 eV below the conduction-band bottom. That isn't among the levels above, since the state at a charge of +1 misses being stable by 0.04 eV where it comes nearest. In that state, with one unpaired electron and 52% of the atoms' spin on one Ta, its 2 nearest Ta (at first 1.98 to 2.20 Å away) move about 0.1 Å outwards, and its nearest Lu (at first 2.26 Å away) moves about 0.1 Å outwards. Stiff modes rule the phonons' mean energy, so the Huang–Rhys factor is a lower bound. The hole is taken from its band's edge, though by this method it first traps itself in this crystal, by 0.47 eV, which would lower the zero-phonon line by as much. In our tests in GaN, this method's emission peaks were 0.15 to 0.9 eV too low.", "O₂ is taken as no richer than at 1000 K and 1 bar, and all else is at 0 K. With the Fermi level less than 2.96 eV above the valence-band top its energy is below zero, so it would form until it had pushed the Fermi level back.", "By this method, the last electron at a charge of −2 is bound hardly more deeply, if at all, than one that traps itself in the perfect crystal, which gains 0.53 eV with its self-interaction avoided. So it may belong or pass to the host, and that charge may not be stable. In such a compound of Ta, HSE06's gap may be too wide as well as too narrow, and the levels' depths err with it. The edges' error also passes into the formation energies of charged states, and of those with a shallow or localised carrier."]}, "run_times": {"this_property": ["Our DFT code, r²SCAN single point (12 atoms, 72 k-points): 11 s on 4 vCPUs (Intel Xeon).", "Our DFT code, HSE06 single point with band energies (12 atoms, 40 k-points, bands at 5 k-points): 46 s on 16 vCPUs (AMD EPYC).", "Our DFT code, r²SCAN single point with band energies (12 atoms, 126 k-points, bands at 4 k-points): 14 s on 4 vCPUs (Intel Xeon Platinum 8259CL).", "Our DFT code, r²SCAN DFPT Γ-point phonons, permittivity and Born charges with their ground state (12 atoms, 72 k-points, further k-points of its own for the field's response): 4 s on one H100 GPU.", "pydefect, finite-size charge corrections, 15 runs: 2 to 4 s each on 4 vCPUs, summing to 40 s.", "Its runs, timed or not, include those on the perfect crystal, and any on an element, but not those behind its hull of competing phases."]}}